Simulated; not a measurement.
{"formula": "Sr2Au2Sn3", "space_group": "Cmcm", "property": "electric field gradients and quadrupole couplings", "method": {"name": "r²SCAN", "program": "dft", "known_error": "These runs use's own PAW data, which differ from the ground state's."}, "notes": ["The gradients are for atoms at rest. Vzz is the tensor's principal value of largest size. A coupling is the size of eQVzz/h, for the isotope's tabulated quadrupole moment Q (Stone, IAEA, INDC(NDS)-0833, 2021). A site's number counts its element's sites in the structure's order.", "Spin–orbit coupling is left out, which can move the gradients at and beside Au and Sn. In our tests it moved some heavy elements' by next to nothing, and Bi's in Bi₂Se₃ by over half.", "The remaining notes are on the crystal's structure and ground state.", "r²SCAN puts grey tin, the reference for Sn, about 0.1 eV per atom too far below white tin, the metal (against the real difference in Mehl et al., arXiv:2010.07168). So a metal's formation energy can be about 0.1 eV too high for each Sn atom, as our fit to measured intermetallics also finds, with a wide scatter. That changes its energy above the hull only where elemental Sn is a competing phase."], "caution": "Some of these results are doubtful; see the notes after them.", "structure": {"cell": {"a": 4.839, "b": 20.96, "c": 7.508}, "sites": [["Sr", "4c", 0, 0.0573, 0.25], ["Sr", "4c", 0, 0.8374, 0.25], ["Au", "8f", 0, 0.3115, 0.5585], ["Sn", "4c", 0, 0.2266, 0.25], ["Sn", "8f", 0, 0.4364, 0.064]], "relaxed_in": "r²SCAN", "starting_structure": "a calculated one from the Alexandria database"}, "values": {"sites": {"Sr1": {"Vzz_1e21_V_per_m2": -2.25, "asymmetry": 0.7, "isotope": "87Sr", "quadrupole_coupling_size_MHz": 16.6, "highest_NQR_line_MHz": 2.66}, "Sr2": {"Vzz_1e21_V_per_m2": -1.82, "asymmetry": 0.63, "isotope": "87Sr", "quadrupole_coupling_size_MHz": 13.4, "highest_NQR_line_MHz": 2.16}, "Au": {"Vzz_1e21_V_per_m2": -11.2, "asymmetry": 0.65, "Vzz_axis": "towards a neighbouring Au", "isotope": "197Au", "quadrupole_coupling_size_MHz": 148, "highest_NQR_line_MHz": 78.9}, "Sn1": {"Vzz_1e21_V_per_m2": 7.49, "asymmetry": 0.98}, "Sn2": {"Vzz_1e21_V_per_m2": 7.45, "asymmetry": 0.89}}}, "ground_state": {"method": "r²SCAN", "program": "dft", "energy_above_hull_meV_per_atom": 76, "magnetic_order": "none"}, "notes_on_the_results": {"notes": ["By Löwdin's projections in the DFT code, Au's d orbitals hold 9.68 electrons, and dxy + dx²−y² − (dxz + dyz)/2 − dz² is +0.02, with z along the axis of Vzz. These counts move charge from anions to cations, so they compare only between sites with like neighbours, and to about 0.03 electron. A positive imbalance makes Vzz more positive, but uneven p orbitals, which aren't counted, often outweigh it.", "The gradient at Au is less sure than the known error says. Those of linear gold(I) were 11 to 38% too small, and those of square-planar gold(III) up to 1.9 mm/s off, most of all where the measured one is near zero.", "At Sr1, Sr2, Sn1 and Sn2, a coarser mesh of k-points may change the gradient by up to a quarter, or by 0.04 × 10²¹ V/m² where it is small.", "Where the asymmetry is near 1, Vzz's sign and axis say little."]}, "run_times": {"this_property": ["r²SCAN single point with electric field gradients (14 atoms, 560 k-points): 3.8 min on 4 vCPUs (Intel Xeon).", "r²SCAN single point with electric field gradients on a coarser k-mesh as a check (14 atoms, 240 k-points): 94 s on 4 vCPUs (Intel Xeon).", "r²SCAN single point (14 atoms, 240 k-points): 25 s on 16 vCPUs (Intel Xeon).", "Together these used 28 vCPU-minutes."]}}